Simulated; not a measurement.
{"formula": "HfTa3Ni2", "space_group": "Fmm2", "property": "Bader charges", "method": {"name": "r²SCAN, with Bader's analysis of the density", "program": "our DFT code", "known_error": "In our tests on over 100 crystals, our DFT code's and VASP's mean charges of an element differed by 0.01 e in the median, and by about 0.3 e at most, in perchlorates, where our DFT code's match a calculation with all the electrons."}, "notes": ["Sites are numbered by element in the order of the structure's list, and are given only where an element's atoms differ by 0.05 e or more.", "A Bader charge is not an oxidation state: in a salt it's usually smaller, and in an alloy it also counts how the atoms share the space.", "Our own script averages the atoms' charges, and gives any maximum of the density on a bond between two like atoms of a non-metal or metalloid to those atoms.", "Electrons between the atoms, as in an electride, count as an atom's unless the density has a maximum there.", "The values leave out spin–orbit coupling."], "structure": {"cell": {"a": 4.904, "b": 8.81, "c": 8.834}, "sites": [["Hf", "4a", 0, 0, 0], ["Ta", "4a", 0, 0, 0.3183], ["Ta", "8c", 0, 0.1596, 0.6594], ["Ni", "8b", 0.25, 0.25, 0.4079]], "relaxed_in": "r²SCAN", "starting_structure": "a calculated one from the Open Quantum Materials Database"}, "values": {"mean_charges_e": {"Hf": 1.26, "Ta": 0.45, "Ni": -1.3}, "charges_of_unlike_sites_e": {"Ta1": 0.38, "Ta2": 0.48}, "mean_basin_volumes_Å3": {"Hf": 14.0, "Ta": 17.3, "Ni": 14.7}}, "ground_state": {"method": "r²SCAN", "program": "our DFT code", "energy_above_hull_meV_per_atom": 45, "magnetic_order": "none"}, "run_times": {"this_property": ["Our DFT code, r²SCAN single point with Bader charges (6 atoms, 10×10×10 k-mesh): 2.0 min on 4 vCPUs (Intel Xeon)."]}}